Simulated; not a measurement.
{"formula": "Ca6PtAs2", "space_group": "P-62m", "property": "plasma frequency and Fermi velocity", "method": {"name": "r²SCAN+rVV10", "program": "The DFT code and BoltzTraP2 26.3.1", "known_error": "In our tests on 28 metals, its plasma frequencies missed the measured ones by 13% in the median and were mostly too high, most of all in the magnets Fe and FeSn, at 1.7 and 2.6 times the measured."}, "notes": ["BoltzTraP2 interpolated the bands from 3240 irreducible k-points. The sums over the Fermi surface are at 300 K, without spin–orbit coupling. The plasma frequency is Drude's, unscreened. All electrons are taken to have one mean free path λ, which isn't calculated. Correlations that make electrons heavier are left out.", "These are the figures of the magnetic order that is given, and can change much with that order."], "caution": "The crystal's structure or ground state is in some doubt; see the notes after the results.", "values": {"plasma_frequency_eV": 1.57, "rms_fermi_velocity_1e5_m_per_s": 2.38, "resistivity_times_mean_free_path_1e-16_ohm_m2": 58.5, "lowest_plasma_frequency_eV": 0.78, "highest_plasma_frequency_eV": 2.48, "resistivity_times_mean_free_path_along_best_axis_1e-16_ohm_m2": 27.8, "resistivity_times_mean_free_path_along_worst_axis_1e-16_ohm_m2": 130, "spin_polarisation_of_current_percent": 16}, "structure": {"cell": {"a": 7.849, "c": 4.438}, "sites": [["Ca", "3f", 0.4113, 0, 0], ["Ca", "3g", 0.7464, 0, 0.5], ["Pt", "1a", 0, 0, 0], ["As", "2d", "1/3", "2/3", 0.5]], "relaxed_in": "r²SCAN+rVV10", "starting_structure": "a calculated one from the Alexandria database"}, "ground_state": {"method": "r²SCAN+rVV10", "program": "dft", "energy_above_hull_meV_per_atom": 57, "magnetic_order": "ferromagnetic", "kind_of_order_is_decided_in_this_method": false}, "notes_on_the_results": {"notes": ["The plasma frequency is 0.78 eV in the ab plane and 2.48 along c, with a root mean square of 1.57.", "The resistivity times λ is 130 × 10⁻¹⁶ Ω m² in the ab plane and 27.8 along c, with a harmonic mean of 58.5.", "The mean plasma frequency is 1.20 eV for the majority spin and 1.01 eV for the minority spin, which add in squares. In these sums the two spins have 0.07 and 0.37 states per eV and atom, with root-mean-square velocities of 4.50 and 1.68 × 10⁵ m/s. With one relaxation time, the current's spin polarisation is 16%, in favour of the majority spin.", "The remaining notes are on the crystal's structure and ground state.", "The magnetic order is undecided, since a rougher run with opposed spins, which are slight within the atomic spheres, ended near or below parallel spins and wasn't followed up. DFT often gives a metal weak moments that the real one lacks, so this one's may not be real."]}, "run_times": {"this_property": ["r²SCAN+rVV10 single point with band energies, 15 runs (9 atoms, 539 k-points, spin-polarised): from 25 s (bands at 42 k-points) to 79 s (bands at 810 k-points) on 16 vCPUs, summing to 13 min.", "BoltzTraP2, band interpolation and Boltzmann transport, 5 runs (9 atoms, 8 bands): from 3 s (42 irreducible k-points) to 18 s (1,176 irreducible k-points) on 4 vCPUs (AMD EPYC), summing to 33 s.", "BoltzTraP2, band interpolation and Boltzmann transport (9 atoms, 8 bands, 3,240 irreducible k-points): 92 s on 32 vCPUs (AMD EPYC).", "Together these used 4.2 vCPU-hours."]}}